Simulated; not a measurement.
{"material": "GaN with Y on 33.3% of the cation sites, as a (0001) film at -2% biaxial strain", "series": ["GaN with 16 X on cation sites, in a cell of 48 formula units, as a film at -2% strain: the element X changes", "GaN with n Y on cation sites, in a cell of 48 formula units, as a film at -2% strain: the number n changes", "GaN with 16 Y on cation sites, in a cell of 48 formula units, as a film: the strain changes"], "method": "Plane-wave PAW DFT in our DFT code, with static nuclei, in a neutral periodic cell of 48 formula units, Ga32Y16N48. Structures were searched with the learned potential PET-MAD, which also proposed the steps, and relaxed on r²SCAN+rVV10's forces at the k-point (¼, ¼, ¼). Values in r²SCAN, PBEsol and LDA are each relaxed again in that functional, on its own lattice, and HSE06's are single points on the r²SCAN+rVV10 structures. Energies, gaps and charges are taken on four k-points that include Γ, after a search for lower electronic states, which also tries spin in the main method, and in the others if the gap is narrow. A gap is between the last filled and the first empty level there, a defect's included. The smooth cutoff is centred at 570 eV, or 510 eV in HSE06. The film is a bulk cell with no surfaces, whose plane is held at this strain from the same composition's stress-free wurtzite phase (positive is tensile). Its height is free. The cations are in one fixed quasi-random arrangement. Coordinations are Hoppe's effective ones, with their weighted bond lengths. The dopants' and vacancies' sites aren't searched again in the reversed state, so it can differ in energy. Uniform reversal is a climbing elastic band on which the columns of atoms along c are held in step. The atoms are otherwise free. A barrier is its top over the starting state. That top wasn't tested for a second unstable direction, so a lower way may lie beside it. The polarisation is half the charge that a reversal moves along c, by Berry phases. Those phases, and the images' and the reversed state's energies, are at (¼, ¼, ¼). The steepest slope is the field along c at which the band's own path would run downhill throughout. Nothing is relaxed in a field, so it only estimates the intrinsic coercive field. Real films switch by nuclei and moving walls, at lower fields. The free path holds no atoms, and its barrier depends on the cell's size. It was searched with PET-MAD, on which its way between the saddles rests. The other methods have only the saddle that is highest in the main one.", "known_errors": ["The checks against measurements give mean differences, for r²SCAN+rVV10 unless another method is named. Our marks were set beforehand. A value's is in brackets, and changes between compositions or stresses have to be within 50% of their size, with 80% going the right way.", "The polarisation, against the remanent one of AlScN, AlBN, AlYN, AlGdN, GaScN and ZnMgO films: 7% off on 15 values (mark 10%); the changes are 37% off; 6 of 6 go the right way. This met our marks.", "The steepest slope of a uniform reversal's energy against its polarisation, in stress-free cells, against alloy films' coercive fields: 4.0 times as large on 9 values (mark 50%). This missed our marks. In clamped AlScN it's 6 times. Films switch by nuclei and moving walls.", "That slope's relative changes, against those of coercive fields: the changes are 39% off; 12 of 14 go the right way. This met our marks.", "Barriers have no measured values. Other dopants weren't checked, nor the effects of vacancies.", "VASP's r²SCAN+rVV10 differs by 1% on 6 barriers (of 228 meV per formula unit on average).", "In undoped crystals, on 24 barriers (of 409 meV per formula unit on average), the differences from the RPA are 3% for r²SCAN+rVV10, 4% for r²SCAN, 8% for PBEsol, 4% for LDA and 2% for HSE06.", "The free path is searched twice, the second time harder, and the lower sound one is kept. ", "Our DFT code warns that the Berry phases' mesh is coarse, but 2×2×4 k-points changed 7 polarisations by 0.2% at most.", "Another quasi-random arrangement of the dopants changed 12 uniform barriers by 4% on average, and 19 meV per formula unit at most."], "starting_state": {"r²SCAN+rVV10": {"a_A": 3.33, "c_A": 5.414, "c_over_a": 1.626, "mean_u": 0.38, "least_and_most_buckling_of_a_column_A": [0.4, 0.81], "volume_per_cation_site_A3": 25.99, "by_element": {"Ga": {"coordination": 4.0, "bond_A": 1.96, "bader_charge_e": 1.62}, "Y": {"coordination": 4.0, "bond_A": 2.218, "bader_charge_e": 1.97}, "N": {"coordination": 3.6, "bond_A": 2.007, "bader_charge_e": -1.74}}, "mean_stress_in_the_plane_GPa": -4.7}, "gap_eV": {"r²SCAN+rVV10": 2.3, "HSE06": 3.13}}, "uniform_reversal": {"by the layered hexagonal structure": {"motion": "Each buckled layer flattens, and buckles the other way.", "barrier_meV_per_formula_unit": {"r²SCAN+rVV10": 404.3, "r²SCAN": 389.9, "PBEsol": 382.1, "LDA": 403.9, "HSE06": 395.0}, "polarisation_uC_per_cm2": {"r²SCAN+rVV10": 116.9, "r²SCAN": 116.5, "PBEsol": 116.9, "LDA": 119.2}, "steepest_slope_as_a_field_there_and_back_MV_per_cm": {"r²SCAN+rVV10": [33.3, 36.8], "r²SCAN": [33.1, 35.6], "PBEsol": [31.4, 34.8], "LDA": [33.4, 37.4]}, "reversed_state's_energy_meV_per_formula_unit": {"r²SCAN+rVV10": 1.6, "r²SCAN": 2.0, "PBEsol": 1.5, "LDA": 1.3}, "r²SCAN+rVV10": {"anions'_mean_travel_against_the_cations_A": 1.294, "effective_charge_of_an_anion_over_that_travel_e": -2.93, "images": {"charge_switched_uC_per_cm2": [0.0, 2.3, 11.2, 31.5, 55.0, 78.2, 101.2, 124.6, 144.8, 165.6, 187.6, 210.0, 227.7, 233.2, 233.9], "energy_meV_per_formula_unit": [0.0, 8.5, 51.5, 157.9, 273.0, 352.2, 392.6, 404.5, 391.8, 345.2, 254.9, 130.3, 33.1, 4.7, 1.6], "largest_force_left_eV_per_A": 0.04}}, "top": {"r²SCAN+rVV10": {"a_A": 3.33, "c_A": 5.57, "c_over_a": 1.673, "mean_u": 0.5085, "least_and_most_buckling_of_a_column_A": [-0.07, -0.01], "volume_per_cation_site_A3": 26.74, "by_element": {"Ga": {"coordination": 3.2, "bond_A": 1.869, "bader_charge_e": 1.6}, "Y": {"coordination": 4.1, "bond_A": 2.204, "bader_charge_e": 1.99}, "N": {"coordination": 2.8, "bond_A": 1.915, "bader_charge_e": -1.73}}, "mean_stress_in_the_plane_GPa": -13.9}, "gap_eV": {"r²SCAN+rVV10": 1.83, "HSE06": 2.56}}}}, "lowest_free_path_found": {"search": "PET-MAD relaxed 10 paths, towards 1 reversed state. The one that was kept, by its r²SCAN+rVV10 top, began as the route by the layered hexagonal structure, taken by single columns. It has 17 high summits in PET-MAD, of which r²SCAN+rVV10 refined 1.", "barrier_meV_per_formula_unit": {"r²SCAN+rVV10": 54.0, "r²SCAN": 45.6, "PBEsol": 50.3, "LDA": 57.0, "HSE06": 41.1}, "r²SCAN+rVV10": {"barrier_eV_per_cell": 2.59, "barrier_over_the_lowest_uniform_one": 0.13, "columns_at_the_top": {"under a fifth of the way": 13, "on their way": 2, "over four fifths of the way": 9}}, "top": {"r²SCAN+rVV10": {"a_A": 3.33, "c_A": 5.601, "c_over_a": 1.682, "mean_u": 0.4809, "least_and_most_buckling_of_a_column_A": [-0.85, 0.88], "volume_per_cation_site_A3": 26.89, "by_element": {"Ga": {"coordination": 3.9, "bond_A": 1.949, "bader_charge_e": 1.62}, "Y": {"coordination": 4.0, "bond_A": 2.226, "bader_charge_e": 1.99}, "N": {"coordination": 3.5, "bond_A": 1.996, "bader_charge_e": -1.74}}, "mean_stress_in_the_plane_GPa": -4.2}, "gap_eV": {"r²SCAN+rVV10": 2.31, "HSE06": 3.1}}}, "changes": {"from": "GaN with Y on 33.3% of the cation sites, as a (0001) film at 0% biaxial strain", "the barrier to uniform reversal by the layered hexagonal structure, in meV per formula unit": {"r²SCAN+rVV10": 76.9, "r²SCAN": 67.1, "PBEsol": 76.1, "LDA": 82.1, "HSE06": 69.0, "methods_agree_on_the_sign": "yes"}, "the barrier on the lowest free path found, in meV per formula unit": {"r²SCAN+rVV10": 3.5, "r²SCAN": 0.0, "PBEsol": 2.0, "LDA": 4.8, "HSE06": -1.8, "methods_agree_on_the_sign": "too close to tell"}, "the polarisation that reverses by the layered hexagonal structure, in μC/cm²": {"r²SCAN+rVV10": 10.8, "r²SCAN": 10.5, "PBEsol": 10.8, "LDA": 11.4, "methods_agree_on_the_sign": "yes"}}, "r²SCAN+rVV10_structure_at_the_top_by_the_layered_hexagonal_structure": {"cell_A": [[9.989, 0.0, 0.0], [0.0, 11.534, 0.0], [0.0, 0.0, 11.141]], "fractional_positions": {"Ga": "0.9995 0.0303 0.9722; 0.1591 0.2561 0.9558; 0.9991 0.1546 0.2599; 0.9860 0.9985 0.4631; 0.1520 0.2553 0.4853; 0.9805 0.1711 0.6695; 0.1517 0.4178 0.7088; 0.0136 0.6864 0.1948; 0.1582 0.9232 0.2528; 0.9756 0.4986 0.4608; 0.0006 0.6678 0.7360; 0.1626 0.9253 0.7015; 0.3309 0.1671 0.2144; 0.4902 0.3937 0.2245; 0.5162 0.2471 0.4836; 0.3357 0.4918 0.9779; 0.5041 0.7272 0.9818; 0.5080 0.9235 0.2350; 0.5132 0.7503 0.4543; 0.5116 0.9115 0.6795; 0.8293 0.2502 0.9862; 0.6702 0.1547 0.1903; 0.6773 0.9956 0.4711; 0.8193 0.2446 0.4375; 0.6803 0.1629 0.7365; 0.8418 0.4164 0.7134; 0.6579 0.5029 0.9856; 0.8391 0.9293 0.1958; 0.6689 0.4991 0.4536; 0.8310 0.7474 0.4674; 0.6939 0.6758 0.7128; 0.8445 0.9232 0.7232", "Y": "0.1499 0.4011 0.2322; 0.9988 0.4915 0.9665; 0.1918 0.7740 0.9574; 0.1565 0.7485 0.4810; 0.3315 0.0060 0.0001; 0.5001 0.2601 0.9672; 0.3414 0.0210 0.4463; 0.3242 0.1667 0.7190; 0.5220 0.4182 0.7159; 0.3441 0.6549 0.2339; 0.3332 0.4781 0.4778; 0.3498 0.6723 0.7278; 0.6500 0.9854 0.9432; 0.8193 0.4128 0.2177; 0.8469 0.7601 0.9609; 0.6828 0.6743 0.2258", "N": "0.9896 0.9975 0.2556; 0.1700 0.2146 0.2709; 0.9838 0.1653 0.4741; 0.1271 0.4121 0.4410; 0.0027 0.0086 0.6899; 0.1333 0.2618 0.6812; 0.9956 0.1900 0.9655; 0.1882 0.4045 0.0100; 0.9875 0.5299 0.1907; 0.1675 0.7624 0.2360; 0.9712 0.6508 0.5086; 0.1547 0.9333 0.4432; 0.9989 0.4989 0.7491; 0.1563 0.7618 0.7058; 0.0269 0.6693 0.9353; 0.1394 0.9433 0.0219; 0.3420 0.0038 0.2346; 0.4973 0.2357 0.1913; 0.3378 0.2036 0.5099; 0.5352 0.4034 0.5110; 0.3380 0.9770 0.7168; 0.5221 0.2351 0.7621; 0.3099 0.1759 0.9316; 0.5002 0.4422 0.9310; 0.3397 0.4667 0.2709; 0.5061 0.7716 0.2640; 0.3511 0.6668 0.4614; 0.5187 0.9137 0.4891; 0.3141 0.4893 0.6921; 0.5367 0.7494 0.6826; 0.3447 0.6465 0.0065; 0.4612 0.8715 0.9362; 0.6664 0.9924 0.1931; 0.8332 0.2253 0.2381; 0.6598 0.1540 0.4388; 0.8238 0.4098 0.4368; 0.6723 0.9995 0.7291; 0.8235 0.2560 0.6953; 0.6810 0.1607 0.9971; 0.8040 0.4071 0.0036; 0.6279 0.4929 0.2269; 0.8605 0.7734 0.1869; 0.6766 0.6618 0.4400; 0.8316 0.9081 0.4919; 0.7037 0.5188 0.7209; 0.8440 0.7612 0.7510; 0.6664 0.6605 0.0054; 0.8535 0.9446 0.9379"}}, "run_times": ["one route's r²SCAN+rVV10 relaxations and elastic bands in our DFT code, with starts and steps from PET-MAD (96 atoms): 2,723 s on 8 vCPUs (Intel Xeon).", "a search for paths with PET-MAD, and its r²SCAN+rVV10 saddles in our DFT code, 2 runs (96 atoms): 2,132 to 4,313 s each on 16 vCPUs (Intel Xeon).", "r²SCAN+rVV10 single points in our DFT code, with a search for lower electronic states and Bader charges (96 atoms): 1,237 s on 8 vCPUs (Intel Xeon).", "the phases, bands and saddle relaxed again in r²SCAN, in our DFT code, with steps from PET-MAD (96 atoms): 1,074 s on 8 vCPUs (Intel Xeon).", "r²SCAN single points in our DFT code, with a search for lower electronic states (96 atoms): 606 s on 8 vCPUs (Intel Xeon).", "the phases, bands and saddle relaxed again in PBEsol, in our DFT code, with steps from PET-MAD (96 atoms): 843 s on 8 vCPUs (Intel Xeon).", "PBEsol single points in our DFT code, with a search for lower electronic states (96 atoms): 116 s on 8 vCPUs (Intel Xeon).", "the phases, bands and saddle relaxed again in LDA, in our DFT code, with steps from PET-MAD (96 atoms): 1,466 s on 8 vCPUs (Intel Xeon).", "LDA single points in our DFT code, with a search for lower electronic states (96 atoms): 51 s on 8 vCPUs (AMD EPYC).", "HSE06 single points in our DFT code, with a search for lower electronic states (96 atoms): 740 s on 16 vCPUs (AMD EPYC 9R45).", "r²SCAN+rVV10 single points in our DFT code, with a search for lower electronic states and Berry phases (96 atoms): 1,076 s on 8 vCPUs (Intel Xeon).", "r²SCAN single points in our DFT code, with a search for lower electronic states and Berry phases (96 atoms): 3,018 s on 8 vCPUs (Intel Xeon).", "PBEsol single points in our DFT code, with a search for lower electronic states and Berry phases (96 atoms): 479 s on 8 vCPUs (Intel Xeon).", "LDA single points in our DFT code, with a search for lower electronic states and Berry phases (96 atoms): 631 s on 8 vCPUs (Intel Xeon)."]}